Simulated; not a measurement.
{"material": "amorphous SiO₂/largely crystalline HfO₂ with an oxide layer of 75% Nb and 25% Be", "family": "dipole layers between amorphous silica and largely crystalline hafnia", "design": {"dopant": "Nb", "codopant": "Be", "share": 25}, "added_cations_1e14_per_cm2": {"Be": 1.81, "Nb": 5.44}, "method": "Learned potentials made this structure. NEP89 quenched the two films, and PET-MAD relaxed them, and then, with every mass set to 25 u, melted the middle of the stack at 5000 K, held it at 3200 K for 4.5 ps, cooled it to 1400 K in 9 ps and then to 100 K, and relaxed it. r²SCAN at 500 eV (PAW, Γ point, dipole correction) then relaxed it for up to 12 steps, towards 0.12 eV/Å. Atoms tagged 0 stayed where the potentials put them, and those tagged 2 moved as one body. The undoped stacks' and crystalline oxides' values were calculated beforehand in the DFT code, with the same PAW files. A threshold shift is the vacuum step of a blank, which is the same stack with a layer of HfO₂, less this stack's.", "check_against_measurements": "This method missed its check: for six elements, differences between mean shifts were 0.32 V off, where 0.25 was allowed and predicting no change gives 0.44. That supports a large change's direction, and not its size. The other quantities are unchecked. No measured shift was compared for Be. No measured shift was compared for Nb.", "limits": "There is no silicon channel, gate metal or fixed charge, and the layer was put at the interface by hand. The potentials have no explicit long-range electrostatics. PET-MAD's energies favour large dipoles more than r²SCAN's do, so it probably exaggerates differences between layers. The slab's free faces can set its gap. The melt's height is fixed by an assumed volume for each oxide, which the added thickness mostly repeats.", "note": "This is one small glass. Its step scatters from glass to glass by 0.6 to 1.2 V, depending on the layer, so only the mean of many is a prediction. A state's shares are as the DFT code divides it among the atoms, and another division would give other shares.", "zero_of_the_shifts": "The blank only adds HfO₂ to HfO₂, which should shift nothing, yet its vacuum step lies 0.26 ± 0.05 V from that of the stack with no layer, for an unknown cause. So the zero of these shifts is unsure by about that much, and those from the blank were mostly more negative than the measured ones. This layer's mean shift is negative from the blank and positive from the stack with no layer, so the calculation doesn't show which way it moves a threshold.", "threshold_shift_of_all_cells_V": {"mean": -0.161, "standard_error": 0.064, "cells": 128, "mean_from_the_stack_with_no_layer": 0.104}, "r2SCAN": {"vacuum_step_hafnia_less_silica_eV": -1.378, "slab_gap_eV": 3.313, "highest_filled_state_shares": {"Si": 0.03, "O": 0.95, "Hf": 0.01, "Nb": 0.01, "Be": 0.01}, "lowest_empty_state_shares": {"Si": 0.0, "O": 0.31, "Hf": 0.05, "Nb": 0.63, "Be": 0.0}, "threshold_shift_V": 0.757, "largest_force_left_eV_per_angstrom": 0.108, "dopants": {"Be": {"effective_coordination_number": 2.96, "oxygen_bond_angstrom": 1.54, "share_of_its_oxygens_on_Si": 0.33, "share_of_its_oxygens_on_Hf": 0.5}, "Nb": {"effective_coordination_number": 4.28, "oxygen_bond_angstrom": 1.9, "share_of_its_oxygens_on_Si": 0.27, "share_of_its_oxygens_on_Hf": 0.65}}, "Si_O_Si_bridges": 42, "oxygens_on_one_Si": 12, "O_O_bonds": 0}, "structure_from_the_learned_potentials": {"cell_angstrom": [10.5, 10.5, 30.0], "elements": "Si O O Si Si O O O O Si O O O Si O Si O Si O O O O Si O Si Si Si Si O O Si O O O Si Si Si Si O O O O Si O O O Si O O O O O O O O Si O O O O O O O O O Si O Si O Si O Si O O O Hf O O Hf O Hf Hf Hf O O Hf Hf O Hf O O O Hf O Hf O O O O O Hf Hf O O Hf O Hf O O O O O O Hf Hf O O Hf O O O O O Hf O Hf O O O Hf O Hf O O O Hf Hf O O Hf O O O O Nb O O O O Nb O O O O O Nb Be O O O Nb Nb O O O Nb O O Be", "tags": "0111101011101010110111000111001100110100100001010011111111011110001000012122112121212112222112111121222122111121111221221211222222122112121121211111111111111111111111111", "positions_angstrom": [[6.169, 8.598, 8.796], [10.372, 8.889, 15.356], [10.156, 3.185, 9.921], [10.259, 10.031, 11.044], [7.872, 4.308, 12.345], [3.147, 6.063, 7.037], [3.397, 4.799, 13.431], [7.966, 6.501, 6.294], [5.407, 7.988, 10.073], [7.911, 7.303, 12.277], [6.591, 1.32, 12.637], [3.481, 0.656, 8.457], [7.207, 3.975, 13.774], [1.668, 5.991, 7.728], [9.302, 9.832, 12.381], [1.436, 3.488, 6.428], [9.946, 6.37, 15.667], [9.249, 7.779, 15.131], [7.749, 8.847, 8.988], [3.835, 8.76, 16.419], [5.286, 1.367, 10.443], [1.864, 7.421, 11.757], [9.06, 3.06, 6.774], [9.16, 4.525, 7.418], [2.323, 1.757, 8.645], [1.079, 3.438, 10.701], [4.287, 5.082, 12.145], [2.062, 6.186, 10.731], [2.502, 4.258, 5.415], [5.231, 5.897, 5.637], [9.016, 8.024, 9.557], [7.402, 3.236, 11.192], [0.892, 1.212, 9.166], [1.892, 6.64, 9.207], [5.184, 8.022, 11.69], [10.418, 3.18, 13.321], [6.396, 6.218, 6.781], [2.332, 8.917, 12.256], [6.425, 4.864, 7.718], [9.197, 1.808, 7.807], [7.391, 5.795, 12.015], [5.918, 7.503, 7.637], [6.14, 3.351, 7.141], [2.119, 2.193, 7.092], [5.834, 2.175, 8.211], [2.426, 2.916, 9.843], [3.899, 4.96, 6.065], [3.898, 9.025, 11.806], [10.445, 3.09, 5.834], [4.702, 3.563, 6.392], [7.956, 7.774, 16.157], [2.318, 5.275, 17.626], [1.002, 5.019, 11.001], [1.021, 2.737, 12.196], [3.481, 5.422, 10.788], [6.022, 2.384, 11.493], [5.049, 3.633, 11.891], [9.311, 0.781, 10.47], [7.493, 2.953, 6.259], [4.961, 6.563, 12.374], [8.905, 7.478, 11.05], [10.256, 9.041, 9.744], [7.551, 4.883, 16.342], [9.209, 6.753, 8.625], [0.376, 6.528, 6.807], [5.028, 0.92, 8.876], [5.287, 2.161, 17.472], [9.854, 1.72, 9.29], [5.696, 10.062, 8.376], [9.309, 6.097, 7.177], [1.32, 4.409, 7.788], [6.853, 3.848, 15.33], [7.305, 10.014, 22.767], [2.805, 3.817, 15.776], [2.051, 2.278, 24.533], [5.555, 3.65, 23.057], [5.209, 3.834, 15.36], [2.031, 0.78, 20.599], [3.807, 6.233, 24.16], [2.153, 8.588, 20.872], [2.055, 3.648, 23.06], [5.452, 9.473, 18.904], [9.054, 8.9, 23.06], [6.801, 0.39, 19.382], [5.558, 5.088, 24.584], [7.368, 2.112, 20.426], [8.647, 6.187, 17.428], [7.303, 7.488, 22.576], [0.307, 6.235, 24.16], [0.302, 7.487, 22.576], [9.055, 7.53, 24.533], [5.497, 2.805, 20.791], [0.489, 7.458, 20.16], [5.556, 10.338, 24.583], [1.384, 4.377, 19.249], [4.876, 5.122, 17.808], [7.976, 5.622, 19.35], [8.889, 3.464, 20.927], [2.052, 7.528, 24.535], [8.87, 0.696, 20.653], [2.054, 8.899, 23.061], [7.306, 6.235, 24.159], [3.8, 7.487, 22.577], [1.304, 10.005, 11.555], [0.305, 0.986, 24.158], [0.305, 10.013, 22.77], [0.187, 1.556, 20.583], [5.534, 8.654, 20.9], [2.099, 3.404, 20.986], [10.377, 5.506, 20.129], [0.301, 2.236, 22.574], [2.235, 9.172, 13.842], [7.363, 2.313, 15.698], [7.084, 7.07, 20.528], [8.759, 9.586, 19.166], [9.055, 10.338, 24.583], [3.798, 2.236, 22.574], [3.757, 6.799, 17.072], [0.306, 4.764, 22.77], [2.056, 10.337, 24.584], [7.65, 10.057, 14.728], [5.552, 2.28, 24.529], [2.225, 6.07, 20.185], [3.853, 7.066, 20.603], [2.058, 5.087, 24.585], [3.805, 0.986, 24.158], [9.052, 2.28, 24.529], [3.805, 4.763, 22.77], [5.552, 7.529, 24.532], [9.055, 3.65, 23.058], [7.159, 8.233, 18.87], [7.306, 0.986, 24.156], [3.804, 10.012, 22.77], [0.28, 2.728, 19.086], [2.052, 6.846, 15.727], [5.554, 8.9, 23.059], [3.609, 2.058, 20.439], [7.3, 2.239, 22.573], [3.06, 3.014, 18.744], [1.85, 8.966, 15.731], [9.056, 5.088, 24.583], [9.049, 8.33, 20.901], [7.306, 4.765, 22.768], [1.814, 8.174, 18.358], [4.14, 3.578, 17.246], [0.234, 10.134, 19.435], [1.866, 0.022, 17.134], [9.454, 4.236, 12.564], [0.467, 3.931, 14.656], [8.18, 0.533, 13.361], [5.361, 6.86, 15.884], [5.486, 5.971, 20.805], [8.663, 0.215, 17.488], [9.508, 1.862, 13.72], [4.396, 7.703, 18.765], [2.06, 9.95, 18.878], [3.83, 4.088, 14.64], [7.712, 2.66, 18.517], [9.72, 7.735, 18.5], [10.382, 4.874, 17.497], [1.052, 5.165, 16.026], [7.196, 1.348, 17.313], [3.914, 0.218, 19.243], [5.218, 9.13, 14.118], [8.707, 7.46, 13.655], [5.87, 8.666, 15.619], [6.039, 10.092, 17.02], [6.709, 8.398, 12.198], [9.049, 4.747, 20.068]]}, "structure_after_r2SCAN": {"cell_angstrom": [10.5, 10.5, 30.0], "elements": "Si O O Si Si O O O O Si O O O Si O Si O Si O O O O Si O Si Si Si Si O O Si O O O Si Si Si Si O O O O Si O O O Si O O O O O O O O Si O O O O O O O O O Si O Si O Si O Si O O O Hf O O Hf O Hf Hf Hf O O Hf Hf O Hf O O O Hf O Hf O O O O O Hf Hf O O Hf O Hf O O O O O O Hf Hf O O Hf O O O O O Hf O Hf O O O Hf O Hf O O O Hf Hf O O Hf O O O O Nb O O O O Nb O O O O O Nb Be O O O Nb Nb O O O Nb O O Be", "tags": "0111101011101010110111000111001100110100100001010011111111011110001000012122112121212112222112111121222122111121111221221211222222122112121121211111111111111111111111111", "positions_angstrom": [[6.169, 8.598, 8.796], [10.2, 8.364, 15.545], [10.108, 3.185, 9.912], [10.234, 9.964, 11.091], [7.77, 4.121, 12.449], [3.147, 6.063, 7.037], [3.366, 4.688, 13.465], [7.966, 6.501, 6.294], [5.383, 8.023, 10.088], [7.833, 7.124, 12.295], [6.403, 1.13, 12.689], [3.481, 0.656, 8.457], [7.095, 3.702, 13.856], [1.668, 5.991, 7.728], [9.197, 9.649, 12.327], [1.436, 3.488, 6.428], [9.635, 5.867, 15.73], [9.035, 7.324, 15.217], [7.749, 8.847, 8.988], [3.655, 8.094, 16.69], [5.234, 1.299, 10.444], [1.821, 7.33, 11.773], [9.06, 3.06, 6.774], [9.16, 4.525, 7.418], [2.323, 1.757, 8.645], [1.033, 3.4, 10.7], [4.218, 4.969, 12.152], [2.017, 6.12, 10.722], [2.502, 4.258, 5.415], [5.231, 5.897, 5.637], [8.972, 7.975, 9.596], [7.347, 3.047, 11.282], [0.892, 1.212, 9.166], [1.892, 6.64, 9.207], [5.137, 7.938, 11.706], [10.276, 2.914, 13.27], [6.396, 6.218, 6.781], [2.273, 8.791, 12.347], [6.425, 4.864, 7.718], [9.197, 1.808, 7.807], [7.297, 5.609, 12.117], [5.918, 7.503, 7.637], [6.14, 3.351, 7.141], [2.119, 2.193, 7.092], [5.834, 2.175, 8.211], [2.395, 2.914, 9.846], [3.899, 4.96, 6.065], [3.851, 8.932, 11.927], [10.445, 3.09, 5.834], [4.702, 3.563, 6.392], [7.654, 7.278, 16.134], [1.915, 4.613, 17.696], [0.936, 4.977, 11.013], [0.939, 2.624, 12.161], [3.406, 5.303, 10.792], [5.937, 2.247, 11.562], [4.987, 3.527, 11.904], [9.357, 0.742, 10.477], [7.493, 2.953, 6.259], [4.904, 6.451, 12.31], [8.766, 7.308, 11.027], [10.243, 8.937, 9.832], [7.192, 4.358, 16.43], [9.209, 6.753, 8.625], [0.376, 6.528, 6.807], [5.028, 0.92, 8.876], [4.836, 1.388, 17.273], [9.854, 1.72, 9.29], [5.696, 10.062, 8.376], [9.309, 6.097, 7.177], [1.32, 4.409, 7.788], [6.588, 3.348, 15.34], [6.697, 9.114, 22.812], [2.607, 3.525, 15.705], [1.443, 1.378, 24.578], [4.947, 2.75, 23.102], [4.963, 3.258, 15.306], [1.458, 0.004, 20.655], [3.199, 5.333, 24.205], [1.532, 7.776, 20.951], [1.446, 2.748, 23.104], [4.887, 8.701, 18.776], [8.446, 8.0, 23.105], [6.241, -0.468, 19.482], [4.949, 4.188, 24.628], [6.767, 1.263, 20.466], [8.29, 5.572, 17.527], [6.695, 6.588, 22.621], [-0.301, 5.335, 24.205], [-0.306, 6.587, 22.62], [8.446, 6.629, 24.578], [4.909, 1.992, 20.862], [-0.091, 6.611, 20.317], [4.948, 9.438, 24.628], [0.892, 3.619, 19.244], [4.523, 4.327, 17.842], [7.493, 4.893, 19.379], [8.313, 2.632, 20.951], [1.444, 6.628, 24.58], [8.333, -0.067, 20.714], [1.446, 7.999, 23.106], [6.698, 5.334, 24.204], [3.191, 6.587, 22.622], [1.262, 9.924, 11.679], [-0.303, 0.085, 24.202], [-0.304, 9.112, 22.814], [-0.37, 0.855, 20.562], [4.956, 7.814, 20.912], [1.473, 2.558, 20.991], [9.837, 4.661, 20.179], [-0.307, 1.336, 22.618], [2.116, 8.883, 13.96], [7.13, 1.826, 15.702], [6.483, 6.292, 20.531], [8.196, 8.878, 19.254], [8.446, 9.438, 24.628], [3.19, 1.336, 22.619], [3.449, 6.022, 17.081], [-0.302, 3.864, 22.815], [1.447, 9.437, 24.629], [7.64, 9.845, 14.755], [4.944, 1.38, 24.574], [1.661, 5.272, 20.265], [3.311, 6.265, 20.636], [1.449, 4.186, 24.63], [3.197, 0.086, 24.203], [8.444, 1.38, 24.574], [3.197, 3.863, 22.815], [4.944, 6.629, 24.576], [8.447, 2.75, 23.102], [6.629, 7.464, 18.827], [6.697, 0.086, 24.201], [3.196, 9.112, 22.815], [-0.263, 2.013, 19.035], [1.774, 6.324, 15.788], [4.946, 8.0, 23.104], [3.042, 1.266, 20.457], [6.692, 1.339, 22.618], [2.637, 2.301, 18.73], [1.666, 8.444, 15.807], [8.448, 4.188, 24.628], [8.438, 7.534, 20.96], [6.698, 3.865, 22.812], [1.367, 7.475, 18.419], [3.732, 2.858, 17.202], [-0.331, 9.498, 19.392], [1.568, -0.61, 17.235], [9.359, 4.086, 12.645], [0.292, 3.487, 14.701], [8.015, 0.275, 13.336], [5.018, 6.136, 15.876], [4.916, 5.146, 20.84], [8.2, -0.432, 17.603], [9.362, 1.607, 13.604], [3.954, 6.829, 18.822], [1.504, 9.213, 18.975], [3.688, 3.812, 14.607], [7.104, 1.918, 18.58], [9.269, 7.051, 18.627], [9.989, 4.294, 17.528], [0.72, 4.687, 16.09], [6.797, 0.713, 17.214], [3.412, -0.56, 19.357], [5.151, 8.496, 14.231], [8.65, 7.229, 13.67], [5.644, 7.92, 15.75], [5.72, 9.439, 17.016], [6.668, 8.271, 12.241], [8.496, 3.923, 20.088]]}, "run_times": ["melt and quench of 2 cells with the learned potential PET-MAD, 64 runs (169 atoms): 3,645 to 6,798 s each on 4 vCPUs (AMD EPYC).", "r²SCAN relaxation, 128 runs (169 atoms): 113 to 1,267 s each on 16 vCPUs (AMD EPYC, Intel Xeon).", "HSE06 single point, 4 runs (169 atoms): 490 to 841 s each on 16 vCPUs (AMD EPYC, Intel Xeon)."]}